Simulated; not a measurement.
{"formula": "BaNp2F11", "space_group": "Ibam", "property": "relaxed structure and formation energy", "method": {"name": "r²SCAN", "program": "dft", "known_error": "On compounds of Pa to Cm in our tests, with or without rVV10, it missed over 50 measured formation enthalpies by 0.07 to 0.08 eV per atom and 147 volumes by 2.2% on average."}, "notes": ["A learned potential took the relaxation's first steps, and DFT finished it. No distortion of lower symmetry was looked for, except any that an order of spins or orbitals brings, so the crystal may be unstable against one.", "The values with spin–orbit coupling rest on a further run, with no atom moved and the spins started along c. All the others leave it out. With Pa to Cm we haven't tested the coupling's effect on the formation energy against measurement, and it can differ much between functionals and between programs.", "The hull is built from a list of measured and predicted phases of these elements, in the same method. Most of those were relaxed by a learned potential and then loosely by DFT, which in a few left the potential's cell as it was.", "In our tests the cohesive energies of Th to Cm missed by up to 1 eV per atom.", "The states at the Fermi level are averaged over about 0.1 eV.", "A label such as F1 counts that element's sites, in the structure's order.", "The formation energy is relative to bcc Ba, α-Np and F₂ molecules.", "Our list of phases has no other structure of this formula, so none was compared.", "A partly filled 5f shell has several states in r²SCAN, and a calculation can end in one that is up to 0.1 eV per atom above the lowest, with another gap and another ranking of the magnetic orders.", "The moments on neptunium are the spins alone, without the orbital moment, which opposes the spin and is usually as large or larger. The real moments on neptunium, and their order, may be quite different, or they may vanish.", "Neptunium has no stable isotope, so this crystal is radioactive.", "r²SCAN can give a metal moments that are too large, or that the real one lacks, and can choose the wrong order."], "caution": "Some of these results are doubtful; see the notes after them.", "structure": {"cell": {"a": 8.464, "b": 10.68, "c": 12.184}, "sites": [["Ba", "4a", 0, 0, 0.25], ["Np", "8j", 0.1443, 0.3209, 0], ["F", "4d", 0.5, 0, 0], ["F", "8j", 0.1344, 0.7161, 0], ["F", "16k", 0.0904, 0.1955, 0.1286], ["F", "16k", 0.2399, 0.0736, 0.378]], "relaxed_in": "r²SCAN", "before_relaxation": {"source": "a calculated one from the Alexandria database", "space_group": "Ibam", "cell": {"a": 8.622, "b": 10.687, "c": 12.235}, "sites": [["Ba", "4a", 0, 0, 0.25], ["Np", "8j", 0.1465, 0.322, 0], ["F", "4d", 0.5, 0, 0], ["F", "8j", 0.1408, 0.7168, 0], ["F", "16k", 0.0872, 0.1972, 0.1278], ["F", "16k", 0.2414, 0.0716, 0.3778]]}}, "values": {"formation_energy_eV_per_atom": -3.877, "energy_above_hull_meV_per_atom": 3, "cohesive_energy_eV_per_atom": 5.34, "band_gap_eV": 0.0, "states_at_fermi_level_per_eV_per_atom": 0.74, "unenhanced_sommerfeld_coefficient_mJ_per_K2_per_mol_of_atoms": 1.76, "density_g_per_cm3": 4.95, "volume_Å3_per_atom": 19.67, "magnetic_order": "antiferromagnetic", "kind_of_order_is_decided_in_this_method": false, "net_moment_μB_per_formula_unit": 0.0, "formation_energy_with_spin_orbit_eV_per_atom": -3.905, "band_gap_with_spin_orbit_eV": 0.0, "states_at_fermi_level_with_spin_orbit_per_eV_per_atom": 0.76, "dimensions_of_bonding": 3, "is_polar": false, "nearest_neighbours_Å": {"Np–F": 2.11, "Ba–F": 2.67}, "neighbours": {"Ba": "8 F (4 at 2.67 and 4 at 2.68 Å) [BaF₈ square antiprism]", "Np": "7 F at 2.11 to 2.39 Å", "F1": "2 Np at 2.27 Å (180° apart)", "F2": "2 Np at 2.18 and 2.39 Å (159° apart)", "F3": "1 Np at 2.11 Å and 1 Ba at 2.67 Å", "F4": "1 Np at 2.11 Å and 1 Ba at 2.68 Å"}, "lowest_mixture_of_other_formulas": [{"formula": "NpF4", "space_group": "C2/c", "share_of_atoms": 0.417, "formation_energy_eV_per_atom": -4.0, "structure_is_from": "OQMD"}, {"formula": "Ba3NpF10", "space_group": "Cmcm", "share_of_atoms": 0.333, "formation_energy_eV_per_atom": -4.162, "structure_is_by_analogy": true}, {"formula": "NpF6", "space_group": "Pnma", "share_of_atoms": 0.25, "formation_energy_eV_per_atom": -3.303, "structure_is_from": "the Materials Project"}], "energy_above_that_mixture_meV_per_atom": 3}, "notes_on_the_results": {"notes": ["Through its 8 F, Ba shares corners with 8 Np. Through its 7 F, Np shares corners with 4 Ba and 3 Np.", "The magnetic order is undecided, since the lowest states are too close to rank with confidence.", "Any gap is under 0.05 eV. Its Fermi level lies less than 0.1 eV above a gap of about 0.5 eV, with 2 electrons between them for every 28 atoms, and less than 0.1 eV below a gap of about 1.3 eV, with 2 holes between them for every 28 atoms. r²SCAN puts the filled 5f levels of neptunium too high and the empty ones too low, which can close a gap. Such salts are usually insulators, so the real crystal may well have a gap."]}, "run_times": {"relaxation_and_ground_state": ["The learned potential PET-OMat, first guess at the structure, which DFT may not use (28 atoms): 12 s on 4 vCPUs (AMD EPYC).", "r²SCAN single point, 13 runs (spin-polarised): from 24 s (28 atoms, 48 k-points, light settings) to 5.1 min (28 atoms, 160 k-points) on 16 vCPUs, summing to 25 min.", "r²SCAN single point (28 atoms, 45 k-points, light settings): 25 s on 4 vCPUs (AMD EPYC).", "r²SCAN single point (28 atoms, 160 k-points, spin-polarised): 20 min on 32 vCPUs (Intel Xeon).", "r²SCAN relaxation, 3 runs (28 atoms, 75 k-points, spin-polarised): from 3.0 min (5 steps) to 7.0 min (8 steps) on 16 vCPUs, summing to 17 min.", "r²SCAN single point, with its SCF unconverged (28 atoms, 160 k-points, spin-polarised): 19 min on 16 vCPUs (Intel Xeon).", "r²SCAN single point with band energies (28 atoms, 160 k-points, bands at 110 k-points, spin-polarised): 7.7 min on 16 vCPUs (Intel Xeon).", "r²SCAN single point with density of states (28 atoms, 45 k-points, 360-point k-mesh for the density of states, spin-polarised): 3.3 min on 16 vCPUs (Intel Xeon).", "r²SCAN+SOC single point with density of states (28 atoms, 45 k-points, 360-point k-mesh for the density of states): 88 min on 16 vCPUs (Intel Xeon).", "Together these used 53 vCPU-hours."]}}